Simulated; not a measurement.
{"series": "Core levels of the products of the adsorption of oxidants on bare Co(0001)", "what_changes": "the oxidant", "about": "These values are gathered from the members' own records, and the series may have further members that aren't given here. A pair of members is compared in the methods that have both. The methods disagree on it if two put it in opposite orders, each by more than any stated margin, and it's otherwise too close to tell if one is within that margin. Signs are counted likewise. A percentage is null where the mean size is within the margin. Agreement between methods doesn't show that they're right.", "quantities": [{"quantity": "O 1s binding energy from the Fermi level, in eV", "methods_and_checks": ["Plane-wave PAW DFT in VASP 6.6.1, as the difference of total energies with and without a core hole, corrected on a surface for the hole's periodic images. Each functional takes the same structure, which r²SCAN+rVV10 in our DFT code relaxed, mostly from a learned potential's proposal. Each element's binding energies are tied to one measured line, so the functionals' agreement on their size shows little, and it's their changes between members that test them. The runs have a frozen core, and on our test molecules r²SCAN's 2p shifts of Al, Si, P and S were on average 6 to 7% larger than all-electron PySCF's, by up to 0.6 eV, and some metals' were off by as large a share or more. A small shift whose initial- and final-state parts nearly cancel can be off by a larger one. A member with unlike atoms of an element gives the sort that its note names. Unless the quantity names an element, that atom can be of another element from one member to the next, as the one that binds comes first. Outside metals each face has its own zero, its vacuum level, so a change of binding energy between faces includes that of their potentials, and spectra wouldn't show it as it stands. Members can differ in their site and coverage, and their own records have the known errors."], "members": [{"member": "H2O2", "note": "1s of O in OH, bonded to H, and to 3 Co of the surface", "r²SCAN": 531.56, "RPBE": 531.63, "PBEsol": 531.78}, {"member": "O2", "note": "1s of O, bonded to 3 Co of the surface", "r²SCAN": 529.2, "RPBE": 529.5, "PBEsol": 529.73}, {"member": "O3", "note": "1s of O, bonded to 3 Co of the surface", "r²SCAN": 529.22, "RPBE": 529.5, "PBEsol": 529.73}, {"member": "N2O", "note": "1s of O, bonded to 3 Co of the surface", "r²SCAN": 529.19, "RPBE": 529.49, "PBEsol": 529.73}], "agreement": {"margin": 0.1, "all methods": {"on_each_member's_sign": {"agree": 4, "disagree": 0}, "on_each_pair's_order": {"agree": 3, "disagree": 0, "too_close_to_tell": 3}}, "RPBE against r²SCAN": {"on_each_member's_sign": {"agree": 4, "disagree": 0}, "on_each_pair's_order": {"agree": 3, "disagree": 0, "too_close_to_tell": 3}, "mean_difference": 0.237, "mean_absolute_difference_as_percent_of_the_mean_size": 0.0, "mean_absolute_difference_in_changes_between_members_as_percent_of_their_mean_size": 10.0}, "PBEsol against r²SCAN": {"on_each_member's_sign": {"agree": 4, "disagree": 0}, "on_each_pair's_order": {"agree": 3, "disagree": 0, "too_close_to_tell": 3}, "mean_difference": 0.45, "mean_absolute_difference_as_percent_of_the_mean_size": 0.1, "mean_absolute_difference_in_changes_between_members_as_percent_of_their_mean_size": 13.7}}}, {"quantity": "shift of the named atom's line from the free molecule's, in eV", "methods_and_checks": ["Plane-wave PAW DFT in VASP 6.6.1, as the difference of total energies with and without a core hole, corrected on a surface for the hole's periodic images. Each functional takes the same structure, which r²SCAN+rVV10 in our DFT code relaxed, mostly from a learned potential's proposal. Each element's binding energies are tied to one measured line, so the functionals' agreement on their size shows little, and it's their changes between members that test them. The runs have a frozen core, and on our test molecules r²SCAN's 2p shifts of Al, Si, P and S were on average 6 to 7% larger than all-electron PySCF's, by up to 0.6 eV, and some metals' were off by as large a share or more. A small shift whose initial- and final-state parts nearly cancel can be off by a larger one. A member with unlike atoms of an element gives the sort that its note names. Unless the quantity names an element, that atom can be of another element from one member to the next, as the one that binds comes first. Outside metals each face has its own zero, its vacuum level, so a change of binding energy between faces includes that of their potentials, and spectra wouldn't show it as it stands. Members can differ in their site and coverage, and their own records have the known errors."], "members": [{"member": "H2O2", "note": "1s of O in OH, bonded to H, and to 3 Co of the surface; counted from free H2O2's O bonded to H and O", "r²SCAN": -4.31, "RPBE": -4.43, "PBEsol": -4.09}, {"member": "O3", "note": "1s of O, bonded to 3 Co of the surface; counted from free O3's O bonded to O", "r²SCAN": -7.52, "RPBE": -7.3, "PBEsol": -6.94}, {"member": "N2O", "note": "1s of O, bonded to 3 Co of the surface; counted from free N2O's O bonded to N", "r²SCAN": -7.6, "RPBE": -7.37, "PBEsol": -6.99}], "agreement": {"margin": 0.1, "all methods": {"on_each_member's_sign": {"agree": 3, "disagree": 0}, "on_each_pair's_order": {"agree": 2, "disagree": 0, "too_close_to_tell": 1}}, "RPBE against r²SCAN": {"on_each_member's_sign": {"agree": 3, "disagree": 0}, "on_each_pair's_order": {"agree": 2, "disagree": 0, "too_close_to_tell": 1}, "mean_difference": 0.11, "mean_absolute_difference_as_percent_of_the_mean_size": 2.9, "mean_absolute_difference_in_changes_between_members_as_percent_of_their_mean_size": 10.6}, "PBEsol against r²SCAN": {"on_each_member's_sign": {"agree": 3, "disagree": 0}, "on_each_pair's_order": {"agree": 2, "disagree": 0, "too_close_to_tell": 1}, "mean_difference": 0.47, "mean_absolute_difference_as_percent_of_the_mean_size": 7.3, "mean_absolute_difference_in_changes_between_members_as_percent_of_their_mean_size": 11.9}}}, {"quantity": "shift from the substrate's own line, of a surface atom that the species has changed, in eV", "methods_and_checks": ["Plane-wave PAW DFT in VASP 6.6.1, as the difference of total energies with and without a core hole, corrected on a surface for the hole's periodic images. Each functional takes the same structure, which r²SCAN+rVV10 in our DFT code relaxed, mostly from a learned potential's proposal. Each element's binding energies are tied to one measured line, so the functionals' agreement on their size shows little, and it's their changes between members that test them. The runs have a frozen core, and on our test molecules r²SCAN's 2p shifts of Al, Si, P and S were on average 6 to 7% larger than all-electron PySCF's, by up to 0.6 eV, and some metals' were off by as large a share or more. A small shift whose initial- and final-state parts nearly cancel can be off by a larger one. A member with unlike atoms of an element gives the sort that its note names. Unless the quantity names an element, that atom can be of another element from one member to the next, as the one that binds comes first. Outside metals each face has its own zero, its vacuum level, so a change of binding energy between faces includes that of their potentials, and spectra wouldn't show it as it stands. Members can differ in their site and coverage, and their own records have the known errors."], "members": [{"member": "H2O2", "note": "2p3/2 of surface Co bonded to 9 Co, and to O of the species; its own record has a doubt", "r²SCAN": -0.09, "RPBE": -0.15, "PBEsol": -0.16}, {"member": "O2", "note": "2p3/2 of surface Co bonded to 9 Co, and to O of the species; its own record has a doubt", "r²SCAN": 0.03, "RPBE": 0.03, "PBEsol": 0.02}, {"member": "O3", "note": "2p3/2 of surface Co bonded to 9 Co, and to O of the species; its own record has a doubt", "r²SCAN": 0.07, "RPBE": 0.03, "PBEsol": 0.02}, {"member": "N2O", "note": "2p3/2 of surface Co bonded to 9 Co, and to O of the species; its own record has a doubt", "r²SCAN": 0.03, "RPBE": 0.01, "PBEsol": -0.01}], "agreement": {"margin": 0.1, "all methods": {"on_each_member's_sign": {"agree": 0, "disagree": 0, "too_close_to_tell": 4}, "on_each_pair's_order": {"agree": 3, "disagree": 0, "too_close_to_tell": 3}}, "RPBE against r²SCAN": {"on_each_member's_sign": {"agree": 0, "disagree": 0, "too_close_to_tell": 4}, "on_each_pair's_order": {"agree": 3, "disagree": 0, "too_close_to_tell": 3}, "mean_difference": -0.03, "mean_absolute_difference_as_percent_of_the_mean_size": null, "mean_absolute_difference_in_changes_between_members_as_percent_of_their_mean_size": null}, "PBEsol against r²SCAN": {"on_each_member's_sign": {"agree": 0, "disagree": 0, "too_close_to_tell": 4}, "on_each_pair's_order": {"agree": 3, "disagree": 0, "too_close_to_tell": 3}, "mean_difference": -0.0425, "mean_absolute_difference_as_percent_of_the_mean_size": null, "mean_absolute_difference_in_changes_between_members_as_percent_of_their_mean_size": null}}}]}